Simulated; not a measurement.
{"formula": "HfZr3Fe4", "space_group": "P4/mmm", "property": "electric field gradients and quadrupole couplings", "method": {"name": "r²SCAN", "program": "dft", "known_error": "In our tests on 74 crystals, none a known magnet or with a U, 83 quadrupole couplings lay typically 10% from the measured ones, but small ones can be far off, and in four salts with nearly degenerate d orbitals Fe's Mössbauer splittings were mostly 1.6 to 3 times too large."}, "notes": ["The gradients are for atoms at rest. Vzz is the tensor's principal value of largest size. A coupling is the size of eQVzz/h, for the isotope's tabulated quadrupole moment Q (Stone, IAEA, INDC(NDS)-0833, 2021). A site's number counts its element's sites in the structure's order.", "Spin–orbit coupling is left out, which can move the gradients at and beside Hf. In our tests it moved some heavy elements' by next to nothing, and Bi's in Bi₂Se₃ by over half.", "The gradients are those of the magnetic state, whose order, uneven filling of the orbitals or slight distortion can give a site a gradient or an asymmetry that the structure's symmetry forbids. Where it makes a site's atoms differ, the largest is given. An NQR line leaves out the hyperfine field of that order, which would split it.", "The remaining notes are on the crystal's structure and ground state.", "r²SCAN puts the magnetic metals Cr, Fe and Co too low in energy beside many of their compounds, so one that has been made can seem unstable, most of all where that element is among its competing phases.", "r²SCAN can give a metal moments that are too large, or that the real one lacks, and can choose the wrong order."], "values": {"sites": {"Hf": {"Vzz_1e21_V_per_m2": 4.93, "asymmetry": 0.0, "Vzz_axis": "along c", "isotope": "177Hf", "quadrupole_coupling_size_MHz": 402, "highest_NQR_line_MHz": 86.1}, "Zr1": {"Vzz_1e21_V_per_m2": 1.21, "asymmetry": 0.0, "isotope": "91Zr", "quadrupole_coupling_size_MHz": 5.13, "highest_NQR_line_MHz": 1.54}, "Zr2": {"Vzz_1e21_V_per_m2": 0.94, "asymmetry": 0.0, "isotope": "91Zr", "quadrupole_coupling_size_MHz": 4.01, "highest_NQR_line_MHz": 1.2}, "Fe1": {"Vzz_1e21_V_per_m2": -0.82, "asymmetry": 0.0}, "Fe2": {"Vzz_1e21_V_per_m2": -0.76, "asymmetry": 0.0}}}, "structure": {"cell": {"a": 3.187, "c": 12.565}, "sites": [["Hf", "1a", 0, 0, 0], ["Zr", "1b", 0, 0, 0.5], ["Zr", "2g", 0, 0, 0.2487], ["Fe", "2h", 0.5, 0.5, 0.1232], ["Fe", "2h", 0.5, 0.5, 0.3744]], "relaxed_in": "r²SCAN", "starting_structure": "a calculated one from the Alexandria database"}, "ground_state": {"method": "r²SCAN", "program": "dft", "energy_above_hull_meV_per_atom": 118, "magnetic_order": "antiferromagnetic"}, "notes_on_the_results": {"notes": ["At Zr1, Zr2, Fe1 and Fe2, a coarser mesh of k-points may change the gradient by up to a quarter, or by 0.04 × 10²¹ V/m² where it is small."]}, "run_times": {"this_property": ["r²SCAN single point with electric field gradients, 2 runs (8 atoms, spin-polarised): 1.9 min (1,452 k-points) and 3.3 min (3,240 k-points) on 16 vCPUs (AMD EPYC)."]}}